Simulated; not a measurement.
{"formula": "KBiS2", "space_group": "R-3m", "property": "point defect", "of": {"defect": "K on Bi's site"}, "method": {"name": "HSE06 supercell at one k-point, with the atoms held where r²SCAN+rVV10 left them after a search in PBEsol, and corrected for its size", "program": "VASP 6.6.1, with our DFT code for the band gap and the permittivities, and pydefect 0.10.1 for the correction", "known_error": "This sort of defect wasn't checked systematically, but donors' levels deeper than 0.1 eV were 0.3 eV from measured ones on average, and anion vacancies' 0.5 eV; it binds localised holes less deeply than our study in r²SCAN, by up to 2 eV in the widest gaps."}, "notes": ["Charges from 0 to −2 were calculated, in a supercell of 48 atoms whose images lie 11.3 Å apart. There, at one mean-value k-point, away from Γ, VASP relaxed ten defect structures with PBEsol, and then, with r²SCAN+rVV10, the best at each charge that the defect held. A relaxation stops, often at its first step in the second functional, once it is predicted to gain under 4 meV more in the first or 8 meV in the second, and that gain is counted. One that runs out of steps may have up to 50 meV left. The size correction (after Kumagai and Oba) uses a static permittivity of 8 to 60 by axis.", "This K has no valence electron left to give once the defect's charge is −2, so at 0 the further holes are on the host's atoms. Only the nearest neighbours are listed, so longer bonds may be left out.", "The remaining notes are on the crystal's structure and ground state.", "Without spin–orbit coupling, the gap in r²SCAN+rVV10 of a compound of Pb, Bi or Po can be far wider than the real one, as it is in PbTe and Bi₂Te₃.", "With spin–orbit coupling a gap in r²SCAN+rVV10 is usually too narrow, so it needn't be nearer the real one than the gap without."], "caution": "Some of these results are doubtful; see the notes after them.", "values": {"host_band_gap_eV": 2.14, "stable_charges": null, "transition_levels": [{"charges": "0/-2", "above_valence_band_eV": null, "below_conduction_band_eV": null}]}, "structure": {"cell": {"a": 4.105, "c": 22.032}, "sites": [["K", "3a", 0, 0, 0], ["Bi", "3b", 0, 0, 0.5], ["S", "6c", 0, 0, 0.2382]], "relaxed_in": "r²SCAN+rVV10", "starting_structure": "a measured one from the Crystallography Open Database"}, "ground_state": {"method": "r²SCAN+rVV10", "program": "our DFT code", "energy_above_hull_meV_per_atom": 0, "magnetic_order": "none"}, "notes_on_the_results": {"notes": ["VASP then ran HSE06 on three of the defect's structures and on the perfect cell, with the atoms held. Those are the states that were stable in r²SCAN or might become so, and the hybrid hasn't tested any other charge. The valence-band top is the perfect cell's highest level, moved by r²SCAN's step from its k-point to the true top, and the gap of 2.1 eV is HSE06's by our DFT code. These values leave out spin–orbit coupling, which narrows the ground state's gap by 0.55 eV.", "A carrier that is widely spread in r²SCAN isn't shown to be localised in the hybrid. In so small a cell its exchange with itself and the size correction then make its level too deep, so that isn't settled. In our tests such acceptors came out 0.15 to 0.35 eV deeper than measured.", "As the Fermi level rises through the gap, the defect's charge seems to go from 0 to −2. (0/−2) isn't settled, and came out 0.29 eV above the valence-band top and 1.85 eV below the conduction-band bottom. It takes more than one electron at once (negative U), and there the charge −1 lies 0.19 eV higher by a hydrogen-like estimate. No positive state was found to be stable in the gap.", "Counting from the valence-band top, the study from r²SCAN+rVV10's energies, in the same gap, has (0/−1) not settled; (−1/−2) at 0.23 eV. That study's energy at a charge of −1 isn't plain r²SCAN's, whose self-interaction tends to spread a carrier. The trapped hole's energy is taken from its orbital, as calculated in the same structure without that carrier.", "At a charge of −2, it has 6 S at 3.04 to 3.06 Å, where Bi had 6 S at 2.85 Å. At a charge of 0, it has 6 S at 2.83 to 3.10 Å, where Bi had 6 S at 2.85 Å, and lies 0.5 Å off the site, and 2 S atoms have moved 0.9 Å off their sites, and two S have formed a bond of 2.14 Å.", "No run was made at a positive charge, since the search stops where PBEsol shows no level of the defect's own for more holes, so such a state isn't ruled out.", "The remaining notes are on the crystal's structure and ground state.", "Learned potentials relaxed some other structures of this formula and put them higher, and DFT didn't calculate them, so one may still be lower."]}, "run_times": {"this_property": ["Our DFT code, r²SCAN single point, 2 runs (4 atoms): 4 s (100 k-points) and 6 s (392 k-points) on 4 vCPUs (AMD EPYC).", "Our DFT code, r²SCAN single point with band energies, 4 runs (4 atoms, 100 k-points): from 4 s (bands at 15 k-points) to 7 s (bands at 69 k-points) on 4 vCPUs (AMD EPYC), summing to 22 s.", "Our DFT code, HSE06 single point with band energies (4 atoms, 100 k-points, bands at 5 k-points): 34 s on 16 vCPUs (AMD EPYC).", "Our DFT code, r²SCAN single point with band energies (4 atoms, 196 k-points, bands at 4 k-points): 7 s on 4 vCPUs (AMD EPYC).", "Our DFT code, r²SCAN DFPT Γ-point phonons, permittivity and Born charges with their ground state (4 atoms, 196 k-points, further k-points of its own for the field's response): 22 s on 4 vCPUs (AMD EPYC).", "Our DFT code, r²SCAN DFPT Γ-point phonons with their ground state (4 atoms, 578 k-points): 13 s on 16 vCPUs (AMD EPYC).", "pydefect, finite-size charge corrections, 14 runs: 2 to 4 s each on 4 vCPUs, summing to 34 s.", "Its runs, timed or not, include those on the perfect crystal, and the semilocal search for the defect's structures."]}}